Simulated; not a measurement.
{"formula": "La2OTe2", "space_group": "Ibam", "property": "electric field gradients and quadrupole couplings", "method": {"name": "r²SCAN+rVV10", "program": "dft", "known_error": "In our tests on 74 crystals, 83 quadrupole couplings of various elements lay typically 10% from the measured ones, and within 25% four times in five, though small ones can be far off."}, "notes": ["The gradients are for atoms at rest. Vzz is the tensor's principal value of largest size. A coupling is the size of eQVzz/h, for the isotope's tabulated quadrupole moment Q (Stone, IAEA, INDC(NDS)-0833, 2021).", "Spin–orbit coupling is left out, which can move the gradients at and beside Te. In our tests it moved some heavy elements' by next to nothing, and Bi's in Bi₂Se₃ by over half.", "The remaining notes are on the crystal's structure and ground state.", "Without spin–orbit coupling, a narrow gap in r²SCAN+rVV10 of a compound of Sb, Te, Hg or Tl can be too wide as well as too narrow.", "With spin–orbit coupling a gap in r²SCAN+rVV10 is usually too narrow, so it needn't be nearer the real one than the gap without."], "structure": {"cell": {"a": 6.837, "b": 12.998, "c": 6.313}, "sites": [["La", "8j", 0.1872, 0.0998, 0], ["O", "4a", 0, 0, 0.25], ["Te", "8j", 0.1719, 0.3521, 0]], "relaxed_in": "r²SCAN+rVV10", "starting_structure": "a calculated one from the Alexandria database"}, "values": {"sites": {"La": {"Vzz_1e21_V_per_m2": 16.9, "asymmetry": 0.45, "Vzz_axis": "at 86° to its shortest bond (to O)", "isotope": "139La", "quadrupole_coupling_size_MHz": 84.3, "highest_NQR_line_MHz": 17.7}, "O": {"Vzz_1e21_V_per_m2": 1.01, "asymmetry": 0.19, "isotope": "17O", "quadrupole_coupling_size_MHz": 0.625, "highest_NQR_line_MHz": 0.186}, "Te": {"Vzz_1e21_V_per_m2": 7.78, "asymmetry": 0.0}}}, "ground_state": {"method": "r²SCAN+rVV10", "program": "dft", "energy_above_hull_meV_per_atom": 45, "magnetic_order": "none"}, "run_times": {"this_property": ["r²SCAN+rVV10 single point with electric field gradients (10 atoms, 128 k-points): 15 s on 4 vCPUs (AMD EPYC)."]}}